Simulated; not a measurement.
{"formula": "Cs4Zn2PbSn", "space_group": "Amm2", "property": "Bader charges", "method": {"name": "r²SCAN, with Bader's analysis of the density", "program": "our DFT code", "known_error": "In our tests on over 100 crystals, our DFT code's and VASP's mean charges of an element differed by 0.01 e in the median, and by about 0.3 e at most, in perchlorates, where our DFT code's match a calculation with all the electrons."}, "notes": ["A Bader charge is not an oxidation state: in a salt it's usually smaller, and in an alloy it also counts how the atoms share the space.", "Our own script averages the atoms' charges, and gives any maximum of the density on a bond between two like atoms of a non-metal or metalloid to those atoms.", "The values leave out spin–orbit coupling."], "caution": "The crystal's structure or ground state is in some doubt; see the notes after the results.", "structure": {"cell": {"a": 7.12, "b": 12.13, "c": 8.283}, "sites": [["Cs", "4d", 0, 0.1638, 0], ["Cs", "4e", 0.5, 0.1653, 0.3258], ["Zn", "4c", 0.2528, 0, 0.6663], ["Pb", "2a", 0, 0, 0.4325], ["Sn", "2b", 0.5, 0, 0.8948]], "relaxed_in": "r²SCAN", "starting_structure": "a calculated one from the Open Quantum Materials Database"}, "values": {"mean_charges_e": {"Cs": 0.67, "Zn": -0.25, "Pb": -1.1, "Sn": -1.07}, "mean_basin_volumes_Å3": {"Cs": 44.9, "Zn": 33.2, "Pb": 56.5, "Sn": 55.2}}, "ground_state": {"method": "r²SCAN", "program": "our DFT code", "energy_above_hull_meV_per_atom": 0, "magnetic_order": "none"}, "notes_on_the_results": {"notes": ["The remaining notes are on the crystal's structure and ground state.", "Spin–orbit coupling narrows the gap in r²SCAN little, if at all. In our tests on such compounds of Pb, Bi or Po, that gap was typically 20 to 30% narrower than HSE06's, which may itself be too wide."]}, "run_times": {"this_property": ["Our DFT code, r²SCAN single point with Bader charges (8 atoms, 120 k-points): 52 s on 4 vCPUs (Intel Xeon)."]}}